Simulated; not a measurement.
{"property": "core-level binding energies and their shifts (XPS)", "surface": "Si(100)-(2×1), with one H on each dimer atom", "species": "AlMe2(OiPr) (isopropoxodimethylaluminium), after a reaction on the surface. Its O is bonded to 1 Si of the surface; its Al is bonded to 1 Si of the surface. It has gone into one of the slab's bonds. Within the slab 1 Si–Si bond opened.", "structure_from": "r²SCAN+rVV10 in our DFT code relaxed it, after a search with a learned potential. That search was for the whole adsorbate and met this product on the way, so other products may lie lower, and the barrier to it wasn't calculated. In that functional it lies at -1.02 eV from the clean slab and the free adsorbate.", "series": ["Core levels of the products of the adsorption of compounds of Al on Si(100)-(2×1), with one H on each dimer atom, changing the ligands", "Core levels of the products of the adsorption of AlMe2(OiPr) on H-ended (100) faces, changing the semiconductor", "Core levels of the products of the adsorption of AlMe2(OiPr) on H-ended Si, changing the face", "Core levels of the products of the adsorption of AlMe2(OiPr) on the metals, nitrides and oxides that meet in selective deposition, changing the surface", "Core levels of the products of the adsorption of AlMe2(OiPr) on Si(100), changing how the surface is ended"], "slab": "The slab was cut from the bulk crystal, with 7 atomic layers and an H-capped back. The lowest 2 layers and their H are held. Here its cell has 56 Si, 37 H, Al, 5 C and O in all, on 1.18 nm², which makes 0.85 of the added species per nm². This is the flat monohydride, whereas a wafer that was last cleaned in HF is rougher and richer in H.", "definition": "A binding energy is the energy that takes one electron out of that atom's core shell, with the other electrons relaxed and the nuclei held, as in the main line of an X-ray photoelectron spectrum (XPS). It counts from the clean face's vacuum level, with the substrate's own lines held where they are on the clean face, as spectra are aligned in practice. A measured spectrum counts from the sample's Fermi level, and so lies several eV lower, so it's the distances between the lines here, the substrate's included, that compare with one. A shift is this line less the other, so that a positive one is a higher binding energy. Its initial-state part is the change in the depth of the shell's Kohn–Sham level without a hole, and its final-state part is the rest, which is negative where the hole is better screened. Satellites, multiplets and vibrations are left out.", "method": "Plane-wave PAW DFT in VASP 6.6.1, in r²SCAN, HSE06 and PBEsol, all on that one structure, with a cutoff of 450 eV, real-space projectors, Gaussian smearing of 0.05 eV, a shifted 2×2 mesh, and the Coulomb kernel cut off across the vacuum. The PAW files are Si_GW, H, Al_GW, C and O. Each energy is the difference of two self-consistent total energies, with and without the hole (ΔSCF). The hole is spherical and has no spin, and the rest of the core is frozen. The runs have no spin. The electron leaves the slab. Our own classical correction turns the thin slab, with a hole in every cell, into a thick solid with one hole. It treats the hole as a charge in a layered dielectric (after Komsa and Pasquarello, Phys. Rev. Lett. 110, 095505, 2013), whose permittivity is the slab's own answer to a field in r²SCAN. With a hole the bands' fillings are held, with few or no empty bands, so VASP's warnings of too few bands and of their order are expected. The energy is minimised until a step gains under 3 meV, or for at most 16 steps (twice, if those still gain over 30), in PBEsol from the ground state's orbitals, and then in each other functional from the last one's. That aims at the state which grows out of the ground state, though where the hole pulls an empty level down, electrons can drift into it. HSE06 took one point of that mesh, plus r²SCAN's change from there to the whole mesh. Charges are Bader's, from critic2, and count the hole's own. They're only a rough guide to a shift, since a hole makes its atom's basin swell, and the border between two atoms of one element moves easily. So a species' gain of Bader electrons overstates what the hole draws from the slab, most of all where its atom is bonded to the surface. A bond here is a distance within about 0.4 Å of the sum of two covalent radii. For H that is 0.3 Å, so a line's fragment may be named without an H that bridges to the surface.", "scale": "The calculation gives only differences, so each functional is made to match one measured line of each element, which no shift depends on: Al 2p3/2 at 72.7 eV from the Fermi level in aluminium (as given by Preobrajenski et al., 2021), with HSE06 made to match r²SCAN on AlCl3 gas instead; O 1s at 539.9 eV in H2O gas (as given by Ozaki et al., 2016); C 1s at 290.84 eV in CH4 gas (as given by Wang and Chong, 2025); Si 2p3/2 at 107.1 eV in SiH4 gas (our estimate from the 107.3 eV that Ozaki et al., 2016 give for Si 2p, which we take for the doublet's centre). ", "known_errors": "Our lab check was on bare and ended faces of Si, Ge, diamond and SiC, small organic molecules on Si and Ge, and bare III–V faces. r²SCAN missed 31 measured shifts between two lines of one element in one sample by 0.12 eV on average, or 25% of their mean size (HSE06 by 0.12 eV and PBEsol by 0.14 eV), and by 0.6 at most, and had the right sign in 24 of the 25 of 0.2 eV or more. It missed 6 distances between lines of unlike elements by 0.17 eV on average, or 0.06% (HSE06 by 0.16 eV and PBEsol by 0.24 eV), and by 0.3 at most. In a change of those from one species or surface to another it missed by 0.23 eV, or 25% of the changes' mean size. That met our own marks. It had no case like this one, with such a species on this sort of substrate, so these values' errors may be larger. The scale of Al is set in a metallic crystal, and carries over to other materials less well. On such scales r²SCAN's binding energies of gases were off from measurements by -0.1 to +0.1 eV for Sn, -1.2 to -0.3 eV for Ti, -1.1 to -0.3 eV for Cr, +0.3 to +0.4 eV for Fe and +0.2 to +0.9 eV for Co (at most 0.3%), and no other element was tested. A distance between such a line and another element's has that error too, and shifts between like compounds should be surer. On the molecules by which we chose the PAW files, r²SCAN's shifts differed on average from those of all-electron PySCF, whose whole core relaxes, by 0.15 eV for Al (6%; 6 molecules; 0.09 eV in the final-state part alone), 0.03 eV for O (2%; 8 molecules; 0.05 eV in the final-state part alone), 0.05 eV for C (1%; 10 molecules; 0.03 eV in the final-state part alone) and 0.18 eV for Si (7%; 6 molecules; 0.11 eV in the final-state part alone). In tests on a few insulators and semiconductors, a line moved by 0.03 eV on average and 0.16 at most with the holes twice as far apart, at the same coverage (21 holes, in PBEsol); by 0.03 eV on average and 0.10 at most with a thicker slab (9 holes, in PBEsol); by 0.01 eV on average and 0.08 at most with a finer k-mesh (15 holes, in PBEsol); by 0.03 eV on average and 0.13 at most with a cutoff of 600 eV and exact projectors (9 holes, in r²SCAN). No shift of a surface species from a free molecule was checked against measurements, and such a one also has the error of the face's vacuum level. The lines are for this coverage, and include the field of the species in the other cells. In three PBEsol tests outside metals, a quarter of the coverage moved a line by 0.14 to 0.37 eV, or 14 to 27% of the species' change to the vacuum level. A line also depends on its structure: bonds 0.02 Å shorter moved one molecule's Hf 4f by 0.22 eV.", "substrate": {"about": "Its own lines are of a hole on one atom near the clean slab's middle, which is only 4 Å under its outermost atoms, moved by their initial-state shifts to the mean of that element's atoms there.", "binding_energy_eV": {"Si 2p3/2": {"r²SCAN": 103.85, "HSE06": 103.91, "PBEsol": 103.99}}, "standard_deviation_of_those_atoms'_levels_in_r²SCAN_eV": {"Si": 0.17}, "electronic_permittivity_in_the_slab's_middle_in_r²SCAN": 11.2, "change_of_the_vacuum_level_from_the_clean_face's_in_r²SCAN_eV": -0.32}, "lines": [{"line": "Al 2p3/2", "atom": "Al1", "which_is": "Al in C5H13AlO, bonded to O and 2 C, and to Si of the surface", "atoms_like_it_with_itself": 1, "bond_lengths_ang": {"O": [1.92], "C": [1.97, 1.97], "surface Si": [2.5]}, "height_over_the_clean_face's_outermost_heavy_atom_ang": 2.2, "binding_energy_eV": {"r²SCAN": 77.41, "HSE06": 77.33, "PBEsol": 77.34}, "shifts": [{"from": "free AlMe2(OiPr)'s Al bonded to O and 2 C", "eV": {"r²SCAN": -2.03, "HSE06": -2.09, "PBEsol": -2.03}, "initial-state_part_in_r²SCAN_eV": 0.09, "final-state_part_in_r²SCAN_eV": -2.12}], "in_r²SCAN": {"bader_charge_without_and_with_the_hole_e": [2.23, 1.76], "species'_gain_of_bader_electrons_with_the_hole": 0.91, "correction_for_the_hole's_images_already_included_eV": 2.85}}, {"line": "O 1s", "atom": "O2", "which_is": "O in C5H13AlO, bonded to C and Al, and to Si of the surface", "atoms_like_it_with_itself": 1, "bond_lengths_ang": {"C": [1.5], "Al": [1.92], "surface Si": [1.72]}, "height_over_the_clean_face's_outermost_heavy_atom_ang": 1.6, "binding_energy_eV": {"r²SCAN": 537.65, "HSE06": 537.61, "PBEsol": 537.66}, "shifts": [{"from": "free AlMe2(OiPr)'s O bonded to C and Al", "eV": {"r²SCAN": 0.86, "HSE06": 0.86, "PBEsol": 0.74}, "initial-state_part_in_r²SCAN_eV": 2.75, "final-state_part_in_r²SCAN_eV": -1.89}], "in_r²SCAN": {"bader_charge_without_and_with_the_hole_e": [-1.46, -0.88], "species'_gain_of_bader_electrons_with_the_hole": 0.21, "correction_for_the_hole's_images_already_included_eV": 2.79}}, {"line": "C 1s", "atom": "C3", "which_is": "C in C5H13AlO, bonded to H, O and 2 C", "atoms_like_it_with_itself": 1, "bond_lengths_ang": {"H": [1.09], "O": [1.5], "C": [1.51, 1.51]}, "height_over_the_clean_face's_outermost_heavy_atom_ang": 2.8, "doubt": "Its energy was slow to settle, probably as electrons drifted into a level that the hole pulls down. So every functional's value may include some or all of that transfer, and a measured line may be split, or lie higher. ", "binding_energy_eV": {"r²SCAN": 291.82, "HSE06": 291.9, "PBEsol": 291.74}, "shifts": [{"from": "free AlMe2(OiPr)'s C bonded to H, O and 2 C", "eV": {"r²SCAN": -0.08, "HSE06": -0.04, "PBEsol": -0.2}, "initial-state_part_in_r²SCAN_eV": 1.5, "final-state_part_in_r²SCAN_eV": -1.58}], "in_r²SCAN": {"bader_charge_without_and_with_the_hole_e": [0.41, -0.62], "species'_gain_of_bader_electrons_with_the_hole": 0.21, "correction_for_the_hole's_images_already_included_eV": 2.95}}, {"line": "C 1s", "atom": "C4", "which_is": "C in C5H13AlO, bonded to 3 H and Al", "atoms_like_it_with_itself": 2, "bond_lengths_ang": {"H": [1.09, 1.09, 1.1], "Al": [1.97]}, "height_over_the_clean_face's_outermost_heavy_atom_ang": 3.2, "binding_energy_eV": {"r²SCAN": 287.91, "HSE06": 287.91, "PBEsol": 287.98}, "shifts": [{"from": "free AlMe2(OiPr)'s C bonded to 3 H and Al", "eV": {"r²SCAN": -1.67, "HSE06": -1.7, "PBEsol": -1.7}, "initial-state_part_in_r²SCAN_eV": -0.1, "final-state_part_in_r²SCAN_eV": -1.57}], "in_r²SCAN": {"bader_charge_without_and_with_the_hole_e": [-0.66, -1.35], "species'_gain_of_bader_electrons_with_the_hole": 0.17, "correction_for_the_hole's_images_already_included_eV": 3.07}}, {"line": "C 1s", "atom": "C5", "which_is": "C in C5H13AlO, bonded to 3 H and C", "atoms_like_it_with_itself": 2, "bond_lengths_ang": {"H": [1.09, 1.09, 1.09], "C": [1.51]}, "height_over_the_clean_face's_outermost_heavy_atom_ang": 2.9, "binding_energy_eV": {"r²SCAN": 289.92, "HSE06": 289.91, "PBEsol": 289.85}, "shifts": [{"from": "free AlMe2(OiPr)'s C bonded to 3 H and C", "eV": {"r²SCAN": -0.37, "HSE06": -0.39, "PBEsol": -0.47}, "initial-state_part_in_r²SCAN_eV": 1.04, "final-state_part_in_r²SCAN_eV": -1.41}], "in_r²SCAN": {"bader_charge_without_and_with_the_hole_e": [0.01, -1.13], "species'_gain_of_bader_electrons_with_the_hole": 0.12, "correction_for_the_hole's_images_already_included_eV": 3.0}}, {"line": "Si 2p3/2", "atom": "Si6", "which_is": "surface Si bonded to H and 2 Si, and to Al of the species", "atoms_like_it_with_itself": 1, "bond_lengths_ang": {"H": [1.51], "Si": [2.35, 2.35], "species Al": [2.5]}, "height_over_the_clean_face's_outermost_heavy_atom_ang": 0.2, "binding_energy_eV": {"r²SCAN": 103.51, "HSE06": 103.56, "PBEsol": 103.65}, "shifts": [{"from": "the substrate's own line", "eV": {"r²SCAN": -0.34, "HSE06": -0.35, "PBEsol": -0.34}, "initial-state_part_in_r²SCAN_eV": -0.66, "final-state_part_in_r²SCAN_eV": 0.32}], "in_r²SCAN": {"bader_charge_without_and_with_the_hole_e": [0.26, -0.84], "correction_for_the_hole's_images_already_included_eV": 2.53}}, {"line": "Si 2p3/2", "atom": "Si7", "which_is": "surface Si bonded to H and 2 Si, and to O of the species", "atoms_like_it_with_itself": 1, "bond_lengths_ang": {"H": [1.49], "Si": [2.35, 2.35], "species O": [1.72]}, "height_over_the_clean_face's_outermost_heavy_atom_ang": 0.0, "binding_energy_eV": {"r²SCAN": 105.29, "HSE06": 105.36, "PBEsol": 105.25}, "shifts": [{"from": "the substrate's own line", "eV": {"r²SCAN": 1.44, "HSE06": 1.45, "PBEsol": 1.26}, "initial-state_part_in_r²SCAN_eV": 0.91, "final-state_part_in_r²SCAN_eV": 0.53}], "in_r²SCAN": {"bader_charge_without_and_with_the_hole_e": [1.17, 0.39], "correction_for_the_hole's_images_already_included_eV": 2.52}}], "agreement_of_the_functionals": {"shifts_whose_sign_they_agree_on": 6, "shifts_whose_sign_they_disagree_on": 0, "other_shifts_within_0.1_eV_of_zero_in_one_or_more": 1, "their_mean_span": "0.10 eV, or 10% of the shifts' mean size"}, "clean_face's_top_atoms'_binding_energies_in_r²SCAN_eV": ["Si bonded to H and 3 Si, 0.0 Å deep: 104.12", "Si bonded to 4 Si, 1.2 Å deep: 103.87"], "structure": {"about": "In Å, with z along the outward normal. The atoms with lines are numbered, and the rest of the species and the slab's nearest atoms follow.", "cell_ang": [[10.872, 0.0, 0.0], [0.0, 10.872, 0.0], [0.0, 0.0, 24.0]], "atoms": ["Al1 0.00 0.00 0.00", "O2 1.31 -1.29 -0.58", "C3 1.97 -1.92 0.60", "C4 1.05 1.33 1.01", "C5 1.64 -3.40 0.65", "Si6 -1.05 1.05 -2.01", "Si7 1.74 -1.74 -2.19", "C -1.31 -1.07 1.01", "H -2.22 -0.50 1.19", "H -0.93 -1.36 2.00", "H -1.61 -1.99 0.51", "H 0.47 2.25 1.16", "H 1.98 1.63 0.52", "H 1.31 0.97 2.01", "C 3.44 -1.58 0.61", "H 3.88 -1.96 1.54", "H 3.58 -0.50 0.57", "H 3.97 -2.05 -0.22", "H 1.48 -1.42 1.45", "H 0.56 -3.55 0.63", "H 2.09 -3.94 -0.18", "H 2.04 -3.82 1.57", "H 2.78 -2.78 -1.95", "H -2.02 2.01 -1.37", "Si 0.21 2.46 -3.40", "Si 0.11 -2.88 -3.43", "Si 2.88 -0.11 -3.43", "Si -2.46 -0.22 -3.40", "H 4.17 1.34 -0.82", "H -1.34 -4.17 -0.81", "H 4.43 -4.44 -0.84", "H 1.69 3.81 -0.83", "H -3.81 -1.70 -0.83", "Si -1.71 -3.77 -2.20", "Si 2.04 3.39 -2.23", "Si 3.76 1.70 -2.21", "Si -3.40 -2.05 -2.22", "Si 4.79 -4.79 -2.25", "Si 4.29 -1.54 -4.71"]}, "run_times": ["the ground state of a slab in VASP, in PBEsol and then r²SCAN, with its answer to a field (100 atoms): 521 s on 16 vCPUs (Intel Xeon).", "the ground state of a slab in VASP, in PBEsol and then r²SCAN and then HSE06 (100 atoms): 484 s on 16 vCPUs (AMD EPYC).", "a core hole of a slab in VASP, in PBEsol and then r²SCAN, 7 runs (100 atoms): 177 to 378 s each on 16 vCPUs (AMD EPYC, Intel Xeon).", "a core hole of a slab in VASP, in PBEsol and then r²SCAN and then HSE06, 7 runs (100 atoms): 327 to 602 s each on 16 vCPUs (AMD EPYC)."]}